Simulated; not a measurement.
{"formula": "La3CoGe", "space_group": "P2_1/m", "property": "plasma frequency and Fermi velocity", "method": {"name": "r²SCAN", "program": "The DFT code and BoltzTraP2 26.3.1", "known_error": "In our tests on 28 metals, its plasma frequencies missed the measured ones by 13% in the median and were mostly too high, most of all in the magnets Fe and FeSn, at 1.7 and 2.6 times the measured."}, "notes": ["BoltzTraP2 interpolated the bands from 220 irreducible k-points. The sums over the Fermi surface are at 300 K, without spin–orbit coupling. The plasma frequency is Drude's, unscreened. All electrons are taken to have one mean free path λ, which isn't calculated. Correlations that make electrons heavier are left out.", "The remaining notes are on the crystal's structure and ground state.", "r²SCAN puts the magnetic metals Cr, Fe and Co too low in energy beside many of their compounds, so one that has been made can seem unstable, most of all where that element is among its competing phases."], "structure": {"cell": {"a": 5.64, "b": 7.011, "c": 7.15, "beta": 107.31}, "sites": [["La", "2e", 0.1168, 0.25, 0.1251], ["La", "4f", 0.3246, 0.0203, 0.7052], ["Co", "2e", 0.6811, 0.25, -0.0003], ["Ge", "2e", 0.8179, 0.25, 0.6896]], "relaxed_in": "r²SCAN", "starting_structure": "a calculated one from the Alexandria database"}, "values": {"plasma_frequency_eV": 2.48, "rms_fermi_velocity_1e5_m_per_s": 2.73, "resistivity_times_mean_free_path_1e-16_ohm_m2": 23.2, "lowest_plasma_frequency_eV": 1.95, "highest_plasma_frequency_eV": 3.12, "resistivity_times_mean_free_path_along_best_axis_1e-16_ohm_m2": 15.8, "resistivity_times_mean_free_path_along_worst_axis_1e-16_ohm_m2": 34.3}, "ground_state": {"method": "r²SCAN", "program": "dft", "energy_above_hull_meV_per_atom": 105, "magnetic_order": "none"}, "notes_on_the_results": {"notes": ["The plasma frequency is 3.12 eV along c, 2.23 along b and 1.95 normal to the bc plane, with a root mean square of 2.48. On their own k-mesh, these sums have 0.86 states per eV and atom at the Fermi level.", "The resistivity times λ is 15.8 × 10⁻¹⁶ Ω m² along c, 27.2 along b and 34.3 normal to the bc plane, with a harmonic mean of 23.2."]}, "run_times": {"this_property": ["r²SCAN single point with band energies, 3 runs (10 atoms, 160 k-points): from 18 s (bands at 320 k-points) to 26 s (bands at 90 k-points) on 16 vCPUs, summing to 64 s.", "BoltzTraP2, band interpolation and Boltzmann transport, 2 runs (10 atoms, 6 bands): 2 s (220 irreducible k-points) and 3 s (90 irreducible k-points) on 4 vCPUs (Intel Xeon).", "Together these used 17 vCPU-minutes."]}}